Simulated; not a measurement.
{"formula": "Tl2Ru2O7", "space_group": "Fd-3m", "property": "band gap and magnetic moments under pressure", "method": {"name": "r²SCAN, from cells of slightly less and more volume with the shape and atoms relaxed, at 0 K", "program": "dft", "known_error": "In our tests of r²SCAN on nine mostly stiff crystals without moments, the gap's dE/d ln V was on average 1.0 eV from the measured one and its dE/dP 7 meV per GPa, though a soft crystal's error per GPa can be many times that, and those tests say nothing of a magnet's slopes."}, "notes": ["The slopes leave out spin–orbit coupling, which can change them.", "The remaining notes are on the crystal's structure and ground state.", "The magnetic orders were compared without spin–orbit coupling, which is strong on Ru, and can change which is lowest.", "r²SCAN can choose the wrong magnetic order, or give one to a crystal that really has none."], "caution": "The crystal's structure or ground state is in some doubt; see the notes after the results.", "values": {"gap_slope_with_pressure_meV_per_GPa": null, "gap_slope_with_log_volume_eV": null, "least_direct_gap_slope_with_log_volume_eV": null, "log_moment_slope_with_log_volume": 0.43, "hydrostatic_bulk_modulus_GPa": 172}, "structure": {"origin_choice": 2, "cell": {"a": 10.217}, "sites": [["Tl", "16c", 0, 0, 0], ["Ru", "16d", 0.5, 0.5, 0.5], ["O", "8a", 0.125, 0.125, 0.125], ["O", "48f", 0.4244, 0.125, 0.125]], "relaxed_in": "r²SCAN", "starting_structure": "a calculated one from the Materials Project"}, "ground_state": {"method": "r²SCAN", "program": "dft", "energy_above_hull_meV_per_atom": 0, "band_gap_eV": 0.07, "band_gap_with_spin_orbit_eV": 0.07, "magnetic_order": "antiferromagnetic", "kind_of_order_is_decided_in_this_method": false}, "notes_on_the_results": {"notes": ["With 1% less and more volume (steps of 0.01 in ln V), and the shape and atoms relaxed, in the same magnetic order, the pressure changes by +1.77 and −1.67 GPa, which is a bulk modulus of 172 GPa.", "The r²SCAN gap falls under 0.05 eV, which counts as none, when stretched, so no slope is given. From the squeezed cell to the stretched one, the conduction bands begin 0.100, 0.073 and 0.040 eV above the top of the valence bands.", "The integral of the spin density's size, which is 0.31 μB per atom, changes by −0.39% when squeezed and by +0.46% when stretched, so d ln m/d ln V is 0.43.", "The remaining notes are on the crystal's structure and ground state.", "The magnetic order is undecided, since the states that were compared may fill their orbitals differently.", "In its magnetic order, a distortion shifts atoms by up to 0.03 Å, which is averaged out in the structure that is given.", "Without a U, the gap in r²SCAN of a compound with moments on an open d shell can be several times too narrow."]}, "run_times": {"this_property": ["r²SCAN relaxation in a fixed cell, 5 runs (22 atoms, 5×5×5 k-mesh, spin-polarised): from 17 s (2 steps) to 31 s (3 steps) on 16 vCPUs (AMD EPYC), summing to 2.0 min.", "r²SCAN single point with band energies, 3 runs (22 atoms, 5×5×5 k-mesh, spin-polarised): from 29 s (bands at 101 k-points) to 46 s (bands at 160 k-points) on 16 vCPUs (AMD EPYC), summing to 1.8 min.", "Together these used 61 vCPU-minutes."]}}